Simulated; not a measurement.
{"formula": "K2Mg2(SO4)3", "space_group": "P2_13", "property": "orbital make-up of the electronic states", "method": {"name": "r²SCAN, with Löwdin's projections of the states", "program": "our DFT code", "known_error": "In our tests on 61 crystals, our DFT code and VASP agreed within 0.05 eV on a centre and 1 point on a share nine times in ten, but another choice of orbitals often changes a share by 10 to 60% of itself, and typically moves a centre by 0.1 eV, or by 0.3 for an early metal's d and 0.7 for a metal's p."}, "notes": ["Our DFT code projects the states on free atoms' orbitals, made orthogonal by Löwdin's method, and our own script averages over energy, so counts and shares are approximate.", "A shell's centre is the mean energy of the middle 80% of its filled states, over all its element's atoms, and its marks are the means around their 10% and 90% points. Its count includes its share of the bonds, so a formally empty shell has one too.", "What a shell has below the lowest energy that is counted, as in the 2s bands of N, O and F, is left out, so its count can be short.", "Energies are from the valence-band top, and states are counted down to −12 eV, or −17 for K 3p. A shell may have gaps between its marks, so its centre is a mean and needn't be a level. Weight in a distant band can pull a mark far out, and the centre too.", "The shares of the highest filled and the lowest empty state are means over any states that are degenerate with them. Those within 0.3 eV can differ, since a flatter band nearby can outweigh that state.", "The remaining notes are on the crystal's structure and ground state.", "The gap in r²SCAN is typically 20 to 30% too narrow, by our tests."], "caution": "Some of these results are doubtful; see the notes after them.", "structure": {"cell": {"a": 9.926}, "sites": [["K", "4a", 0.0671, 0.0671, 0.0671], ["K", "4a", 0.2985, 0.2985, 0.2985], ["Mg", "4a", 0.5851, 0.5851, 0.5851], ["Mg", "4a", 0.8486, 0.8486, 0.8486], ["S", "12b", 0.0342, 0.7312, 0.1264], ["O", "12b", -0.0011, 0.0893, 0.3489], ["O", "12b", 0.013, 0.8068, 0.2529], ["O", "12b", 0.0242, 0.9443, 0.7909], ["O", "12b", 0.08, 0.1753, 0.7445]], "relaxed_in": "r²SCAN", "starting_structure": "a measured one from the Crystallography Open Database"}, "values": {"filled_shells": {"K 3p": {"electrons_per_atom": 6.0, "centre_eV": -11.28, "lower_mark_eV": -11.4, "upper_mark_eV": -11.2}, "S 3p": {"electrons_per_atom": 1.2, "centre_eV": -6.09, "lower_mark_eV": -6.9, "upper_mark_eV": -3.7}, "O 2p": {"electrons_per_atom": 5.0, "centre_eV": -2.78, "lower_mark_eV": -6.8, "upper_mark_eV": -0.3}}, "shares_within_0.3_eV_of_the_valence_band_top_percent": {"O 2p": 99, "the rest": 1}, "shares_within_0.3_eV_of_the_conduction_band_bottom_percent": {"O 2p": 3, "the rest": 97}, "shares_of_the_highest_filled_state_percent": {"O 2p": 99, "the rest": 1}, "shares_of_the_lowest_empty_state_percent": {"O 2p": 2, "the rest": 98}}, "ground_state": {"method": "r²SCAN", "program": "our DFT code", "energy_above_hull_meV_per_atom": 0, "magnetic_order": "none"}, "notes_on_the_results": {"notes": ["The highest energy at which K 3p holds most of the states is −11.21 eV, and the next band begins 1.35 eV above that.", "The rest of the states lies in shells that aren't named, such as most elements' outer s, or in no orbital, as between the atoms. At the conduction-band bottom it is so large that the named shells are a poor description. Most metals' empty p shells aren't projected on, so their neighbours' counts and shares take in part of that weight."]}, "run_times": {"this_property": ["Our DFT code, r²SCAN single point with density of states (76 atoms, 3×3×3 k-mesh, 6×6×6 k-mesh for the density of states): 6.7 min on 16 vCPUs (Intel Xeon)."]}}